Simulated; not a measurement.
{"formula": "Ti2InC", "space_group": "P6_3/mmc", "property": "the elastic constants, and the bulk, shear and Young's moduli", "method": {"name": "small strains, starting from the crystal as relaxed in RPBE", "program": "our DFT code", "run_in": "RPBE", "as_run": ["Our DFT code strained the relaxed crystal, in RPBE."], "in_general": "The cell is strained slightly along each independent direction, its atoms are relaxed, and the elastic constants are read from the stresses, in the ground state's own method and magnetic order. The moduli are Hill's means for a dense polycrystal at 0 K. They say how a perfect crystal gives at first, and nothing of when it yields or breaks. Our DFT code, VASP or ABINIT gives the forces and stresses, and our own scripts fit the constants to them. Outside our DFT code they also relax the atoms, and they correct VASP's stress for its cutoff."}, "notes": ["Our DFT code strained the relaxed crystal, in RPBE."], "values": {"bulk_modulus_in_GPa": 119, "shear_modulus_in_GPa": 93, "Young's_modulus_in_GPa": 221}, "structure": {"cell": {"a": 3.167, "c": 14.346}, "sites": [["Ti", "4f", "1/3", "2/3", 0.5776], ["In", "2c", "1/3", "2/3", 0.25], ["C", "2a", 0, 0, 0]], "relaxed_in": "RPBE", "starting_structure": "a calculated one from the Materials Project"}, "notes_on_the_results": {"notes": ["Elastic constants in GPa (atoms relaxed under strains of about 2%, x along a and y in the plane of a and b): C₁₁ = 269, C₁₂ = 61.0, C₁₃ = 46.6, C₃₃ = 227, C₄₄ = 79.7.", "A polycrystal, by Hill's mean: bulk modulus 119 GPa, shear modulus 92.7 GPa, Young's modulus 221 GPa, Poisson's ratio 0.19."]}, "run_times": {"this_calculation": ["Our DFT code, RPBE relaxation in a fixed cell for the elastic constants, 4 runs (8 atoms, 2,205 k-points): from 8 s (3 steps) to 87 s (5 steps) on 16 vCPUs, summing to 2.9 min."]}}